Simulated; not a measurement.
{"formula": "MgSi", "space_group": "P2_1/m", "property": "plasma frequency and Fermi velocity", "method": {"name": "r²SCAN", "program": "The DFT code and BoltzTraP2 26.3.1", "known_error": "In our tests on 28 metals, its plasma frequencies missed the measured ones by 13% in the median and were mostly too high, most of all in the magnets Fe and FeSn, at 1.7 and 2.6 times the measured."}, "notes": ["BoltzTraP2 interpolated the bands from 683 irreducible k-points. The sums over the Fermi surface are at 300 K, without spin–orbit coupling. The plasma frequency is Drude's, unscreened. All electrons are taken to have one mean free path λ, which isn't calculated. Correlations that make electrons heavier are left out."], "values": {"plasma_frequency_eV": 3.14, "rms_fermi_velocity_1e5_m_per_s": 5.78, "resistivity_times_mean_free_path_1e-16_ohm_m2": 31.1, "lowest_plasma_frequency_eV": 2.19, "highest_plasma_frequency_eV": 3.62, "resistivity_times_mean_free_path_along_best_axis_1e-16_ohm_m2": 23.2, "resistivity_times_mean_free_path_along_worst_axis_1e-16_ohm_m2": 60.5}, "structure": {"cell": {"a": 5.167, "b": 3.609, "c": 12.274, "beta": 97.36}, "sites": [["Mg", "2e", 0.0384, 0.25, 0.2777], ["Mg", "2e", 0.2524, 0.25, 0.9437], ["Mg", "2e", 0.425, 0.25, 0.6111], ["Si", "2e", 0.5209, 0.25, 0.2092], ["Si", "2e", 0.7336, 0.25, 0.8738], ["Si", "2e", 0.8959, 0.25, 0.5389]], "relaxed_in": "r²SCAN", "starting_structure": "a calculated one from the Open Quantum Materials Database"}, "ground_state": {"method": "r²SCAN", "program": "dft", "energy_above_hull_meV_per_atom": 120, "magnetic_order": "none"}, "notes_on_the_results": {"notes": ["The plasma frequency is 3.62 eV along b, 3.42 at 6° from the normal to the bc plane and 2.19 at 6° from c, with a root mean square of 3.14. On their own k-mesh, these sums have 0.21 states per eV and atom at the Fermi level.", "The resistivity times λ is 23.2 × 10⁻¹⁶ Ω m² along b, 27.0 at 10° from the normal to the bc plane and 60.5 at 10° from c, with a harmonic mean of 31.1."]}, "run_times": {"this_property": ["r²SCAN single point with band energies, 4 runs (12 atoms, 192 k-points): from 6 s (bands at 99 k-points) to 24 s (bands at 255 k-points) on 16 vCPUs, summing to 59 s.", "r²SCAN single point with band energies (12 atoms, 192 k-points, bands at 320 k-points): 3 s on one H100 GPU.", "BoltzTraP2, band interpolation and Boltzmann transport, 3 runs (12 atoms, 7 bands): from 4 s (99 irreducible k-points) to 5 s (683 irreducible k-points) on 4 vCPUs (Intel Xeon), summing to 14 s.", "Together these used 17 vCPU-minutes and 3 s of an H100."]}}